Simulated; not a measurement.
{"formula": "Sc2AgAu2Zn3", "space_group": "P-4m2", "property": "Bader charges", "method": {"name": "r²SCAN, with Bader's analysis of the density", "program": "our DFT code", "known_error": "In our tests on over 100 crystals, our DFT code's and VASP's mean charges of an element differed by 0.01 e in the median, and by about 0.3 e at most, in perchlorates, where our DFT code's match a calculation with all the electrons."}, "notes": ["Sites are numbered by element in the order of the structure's list, and are given only where an element's atoms differ by 0.05 e or more.", "A Bader charge is not an oxidation state: in a salt it's usually smaller, and in an alloy it also counts how the atoms share the space.", "Our own script averages the atoms' charges, and gives any maximum of the density on a bond between two like atoms of a non-metal or metalloid to those atoms.", "Electrons between the atoms, as in an electride, count as an atom's unless the density has a maximum there.", "The values leave out spin–orbit coupling."], "structure": {"cell": {"a": 4.569, "c": 6.493}, "sites": [["Sc", "2g", 0, 0.5, 0.2534], ["Ag", "1a", 0, 0, 0], ["Au", "1b", 0.5, 0.5, 0], ["Au", "1d", 0, 0, 0.5], ["Zn", "1c", 0.5, 0.5, 0.5], ["Zn", "2g", 0, 0.5, 0.7438]], "relaxed_in": "r²SCAN", "starting_structure": "a calculated one from the Open Quantum Materials Database"}, "values": {"mean_charges_e": {"Sc": 1.6, "Ag": -0.54, "Au": -1.34, "Zn": 0.01}, "charges_of_unlike_sites_e": {"Au1": -1.3, "Au2": -1.38, "Zn1": -0.31, "Zn2": 0.17}, "mean_basin_volumes_Å3": {"Sc": 10.6, "Ag": 19.7, "Au": 24.4, "Zn": 15.2}}, "ground_state": {"method": "r²SCAN", "program": "our DFT code", "energy_above_hull_meV_per_atom": 45, "magnetic_order": "none"}, "run_times": {"this_property": ["Our DFT code, r²SCAN single point with Bader charges (8 atoms, 640 k-points): 33 s on 4 vCPUs (AMD EPYC)."]}}